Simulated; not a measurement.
{"formula": "BaGa(BO3)F2", "space_group": "P6_3/m", "property": "point defect", "of": {"defect": "O vacancy"}, "method": {"name": "DD-RSH-CAM supercell at one k-point, with the atoms held where r²SCAN left them after a search in PBEsol, and corrected for its size", "program": "VASP 6.6.1, with our DFT code for the band gap and the permittivities, and pydefect 0.10.1 for the correction", "known_error": "Seven anion vacancies' levels were 0.2 eV from measured ones on average."}, "notes": ["Charges from +2 to 0 were calculated, in a supercell of 64 atoms whose images lie 9.6 Å apart. There, at one mean-value k-point, away from Γ, VASP relaxed five defect structures with PBEsol, and then, with r²SCAN, the best at each charge that the defect held. A relaxation stops, often at its first step in the second functional, once it is predicted to gain under 4 meV more in the first or 8 meV in the second, and that gain is counted. One that runs out of steps may have up to 50 meV left. The size correction (after Kumagai and Oba) uses a static permittivity of 9.4 to 10.1 by axis.", "In our tests on nine oxides of Zn, Cd or main-group metals, DD-RSH-CAM's gap was always wider than the measured one, by 0.7 eV on average. So this gap may be too wide, and levels may lie nearer one edge or both than is given.", "The remaining notes are on the crystal's structure and ground state.", "The gap in r²SCAN is typically 20 to 30% too narrow, by our tests."], "caution": "Some of these results are doubtful; see the notes after them.", "values": {"host_band_gap_eV": 9.69, "stable_charges": [2, 0], "further_charges_may_be_stable": true, "transition_levels": [{"charges": "+2/0", "above_valence_band_eV": 5.18, "below_conduction_band_eV": 4.5}]}, "structure": {"cell": {"a": 4.894, "c": 9.579}, "sites": [["Ba", "2b", 0, 0, 0], ["Ga", "2c", "1/3", "2/3", 0.25], ["B", "2d", "2/3", "1/3", 0.25], ["O", "6h", 0.3753, 0.0652, 0.25], ["F", "4f", "1/3", "2/3", 0.0457]], "relaxed_in": "r²SCAN", "starting_structure": "a measured one from the Crystallography Open Database"}, "ground_state": {"method": "r²SCAN", "program": "our DFT code", "energy_above_hull_meV_per_atom": 0, "magnetic_order": "none"}, "notes_on_the_results": {"notes": ["VASP then ran DD-RSH-CAM on three of the defect's structures and on the perfect cell, with the atoms held. Those are the states that were stable in r²SCAN or might become so, and the hybrid hasn't tested any other charge. The valence-band top is the perfect cell's highest level, moved by r²SCAN's step from its k-point to the true top, and the gap of 9.7 eV is DD-RSH-CAM's by our DFT code. DD-RSH-CAM's share of exact exchange falls from 100% at short range to 35% at long range, which is the inverse of the crystal's electronic permittivity, and is half way between at 0.3 Å.", "As the Fermi level rises through the gap, the defect's charge goes from +2 to 0. (+2/0) lies 5.18 eV above the valence-band top and 4.50 eV below the conduction-band bottom. It takes more than one electron at once (negative U), and there the charge +1 lies 0.69 eV higher. No negative state was found to be stable in the gap.", "Counting from the valence-band top, the study from r²SCAN's energies, in HSE06's gap of 7.2 eV, has (+2/0) at 3.25 eV. That puts (+2/0) 3.96 eV below HSE06's conduction-band bottom.", "At a charge of +2, its nearest B (at first 1.37 Å away) moves about 0.45 Å outwards. At a charge of 0, its nearest B (at first 1.37 Å away) moves about 0.2 Å inwards.", "At a charge of +2, DD-RSH-CAM leaves a force of 0.9 eV/Å, net of any in the perfect cell, on an atom, so that state might gain up to some tenths of an eV by relaxing.", "No run was made at a negative charge, since the search stops where PBEsol shows no level of the defect's own for more electrons, so such a state isn't ruled out."]}, "run_times": {"this_property": ["Our DFT code, r²SCAN DFPT permittivity and Born charges with their ground state (16 atoms, 75 k-points, further k-points of its own for the field's response): 8 s on 16 vCPUs (AMD EPYC).", "Our DFT code, RPA@r²SCAN dielectric matrix at one q-point with its ground state (16 atoms, 4 k-points, 829 empty bands, 150 eV screening cutoff): 12 s on 16 vCPUs (AMD EPYC).", "Our DFT code, DD-RSH-CAM single point (16 atoms, 32 k-points): 23 s on 16 vCPUs (AMD EPYC).", "Our DFT code, DD-RSH-CAM's screened stand-in single point with band energies (16 atoms, 32 k-points, bands at 1 k-point): 32 s on 16 vCPUs (AMD EPYC).", "Our DFT code, r²SCAN single point (16 atoms, 75 k-points): 12 s on 4 vCPUs (AMD EPYC).", "Our DFT code, HSE06 single point with band energies (16 atoms, 32 k-points, bands at 1 k-point): 29 s on 16 vCPUs (AMD EPYC).", "Our DFT code, r²SCAN single point with band energies (16 atoms, 108 k-points, bands at 4 k-points): 19 s on 4 vCPUs (Intel Xeon).", "Our DFT code, r²SCAN DFPT Γ-point phonons, permittivity and Born charges with their ground state (16 atoms, 75 k-points, further k-points of its own for the field's response): 20 s on 16 vCPUs (AMD EPYC).", "pydefect, finite-size charge corrections, 8 runs: 2 s each on 4 vCPUs (Intel Xeon), summing to 16 s.", "Its runs, timed or not, include those on the perfect crystal, and the semilocal search for the defect's structures."]}}